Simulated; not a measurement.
{"material": "amorphous SiO₂/largely crystalline HfO₂ with an oxide layer of 75% Ge and 25% Po", "family": "dipole layers between amorphous silica and largely crystalline hafnia", "design": {"dopant": "Po", "codopant": "Ge", "share": 75}, "added_cations_1e14_per_cm2": {"Ge": 5.44, "Po": 1.81}, "method": "Learned potentials made this structure. NEP89 quenched the two films, and PET-MAD relaxed them, and then, with every mass set to 25 u, melted the middle of the stack at 5000 K, held it at 3200 K for 4.5 ps, cooled it to 1400 K in 9 ps and then to 100 K, and relaxed it. r²SCAN at 500 eV (PAW, Γ point, dipole correction) then relaxed it for up to 12 steps, towards 0.12 eV/Å. Atoms tagged 0 stayed where the potentials put them, and those tagged 2 moved as one body. The undoped stacks' and crystalline oxides' values were calculated beforehand in the DFT code, with the same PAW files. A threshold shift is the vacuum step of a blank, which is the same stack with a layer of HfO₂, less this stack's.", "check_against_measurements": "This method missed its check: for six elements, differences between mean shifts were 0.32 V off, where 0.25 was allowed and predicting no change gives 0.44. That supports a large change's direction, and not its size. The other quantities are unchecked. No measured shift was compared for Ge. No measured shift was compared for Po.", "limits": "There is no silicon channel, gate metal or fixed charge, and the layer was put at the interface by hand. The potentials have no explicit long-range electrostatics. PET-MAD's energies favour large dipoles more than r²SCAN's do, so it probably exaggerates differences between layers. The slab's free faces can set its gap. The melt's height is fixed by an assumed volume for each oxide, which the added thickness mostly repeats.", "note": "This is one small glass. Its step scatters from glass to glass by 0.6 to 1.2 V, depending on the layer, so only the mean of many is a prediction. A state's shares are as the DFT code divides it among the atoms, and another division would give other shares.", "zero_of_the_shifts": "The blank only adds HfO₂ to HfO₂, which should shift nothing, yet its vacuum step lies 0.26 ± 0.05 V from that of the stack with no layer, for an unknown cause. So the zero of these shifts is unsure by about that much, and those from the blank were mostly more negative than the measured ones.", "threshold_shift_of_all_cells_V": {"mean": -0.609, "standard_error": 0.074, "cells": 126, "mean_from_the_stack_with_no_layer": -0.348}, "r2SCAN": {"vacuum_step_hafnia_less_silica_eV": 0.33, "slab_gap_eV": 1.298, "highest_filled_state_shares": {"O": 0.96, "Si": 0.0, "Hf": 0.04, "Ge": 0.0, "Po": 0.0}, "lowest_empty_state_shares": {"O": 0.46, "Si": 0.03, "Hf": 0.02, "Ge": 0.0, "Po": 0.49}, "threshold_shift_V": -1.126, "largest_force_left_eV_per_angstrom": 0.063, "dopants": {"Ge": {"effective_coordination_number": 3.97, "oxygen_bond_angstrom": 1.748, "share_of_its_oxygens_on_Si": 0.19, "share_of_its_oxygens_on_Hf": 0.62}, "Po": {"effective_coordination_number": 3.61, "oxygen_bond_angstrom": 2.09, "share_of_its_oxygens_on_Si": 0.62, "share_of_its_oxygens_on_Hf": 0.25}}, "Si_O_Si_bridges": 43, "oxygens_on_one_Si": 10, "O_O_bonds": 0}, "structure_from_the_learned_potentials": {"cell_angstrom": [10.5, 10.5, 29.0], "elements": "O Si O O Si O O O Si O O O Si Si O O Si O O Si Si Si O O O O O O O Si Si O O Si O Si Si O Si O O O O O O O Si O O Si O Si O Si O Si O O O Si O O O Si O O Si Si O O O O O O Hf O O Hf O Hf O Hf O O Hf O O O O O O Hf O O Hf Hf O O Hf O Hf O O O O O O Hf Hf Hf O Hf O Hf Hf O Hf O O O O Hf O O O Hf Hf O O Hf O O O Hf O O Hf O O O Hf O O O Ge O O O O O Ge O Ge O O Ge Ge O O O Ge O O O Po O O Po", "tags": "111010011110011110000000011011011100110100001000111110100110100100001011222122221211212122112121111122112111112221121122112212211222121112221221111111111111111111111111", "positions_angstrom": [[9.386, 6.057, 13.9], [0.198, 8.524, 10.8], [5.965, 6.148, 8.965], [5.727, 4.44, 7.2], [6.529, 8.415, 13.524], [9.86, 3.636, 5.8], [4.069, 10.345, 7.539], [4.676, 7.938, 9.955], [0.545, 0.797, 11.646], [6.823, 3.773, 9.503], [5.971, 8.706, 12.05], [3.89, 1.062, 5.196], [5.192, 7.603, 5.984], [7.202, 2.186, 9.57], [1.197, 5.196, 10.358], [3.173, 5.918, 9.088], [1.598, 6.304, 9.215], [2.062, 2.992, 5.549], [9.553, 6.292, 5.958], [6.739, 4.906, 8.357], [4.602, 10.347, 5.993], [10.162, 10.208, 6.426], [0.714, 2.523, 7.736], [4.682, 3.587, 5.112], [3.867, 2.398, 7.455], [7.437, 7.77, 10.182], [1.94, 1.369, 12.259], [0.279, 1.008, 5.629], [8.72, 2.044, 8.898], [8.41, 8.587, 9.216], [3.622, 2.554, 5.835], [1.27, 7.776, 9.84], [4.491, 1.33, 12.319], [5.987, 7.612, 10.866], [6.201, 0.14, 6.161], [4.479, 6.776, 8.828], [9.562, 7.518, 13.258], [0.53, 1.488, 10.174], [4.22, 1.172, 8.481], [3.371, 1.227, 9.871], [7.399, 4.626, 5.224], [4.439, 8.884, 5.286], [8.222, 4.952, 7.671], [5.248, 6.187, 5.19], [5.85, 1.412, 8.956], [1.017, 6.368, 7.666], [5.783, 4.693, 5.607], [9.318, 7.638, 8.294], [0.922, 4.196, 12.794], [1.99, 4.658, 11.693], [1.338, 0.216, 17.846], [3.236, 1.835, 11.386], [0.916, 9.716, 11.604], [8.778, 4.847, 6.124], [7.414, 1.799, 11.139], [7.301, 9.563, 6.664], [8.658, 9.953, 5.885], [3.085, 3.465, 11.324], [5.157, 10.424, 18.236], [10.303, 7.266, 7.05], [9.69, 1.16, 12.42], [10.142, 0.188, 7.98], [4.367, 7.405, 7.354], [8.339, 2.127, 12.445], [7.586, 9.566, 8.266], [0.325, 8.695, 6.396], [10.347, 1.604, 8.747], [0.586, 2.57, 6.121], [8.833, 3.685, 12.413], [6.732, 8.081, 6.261], [9.478, 9.359, 10.134], [5.858, 6.149, 11.58], [8.804, 9.507, 21.874], [5.304, 6.784, 22.073], [1.805, 8.258, 23.459], [6.933, 2.664, 19.465], [3.546, 1.862, 23.882], [0.051, 0.422, 22.352], [5.297, 4.255, 21.876], [0.051, 5.671, 22.359], [7.5, 1.87, 13.794], [5.306, 8.258, 23.463], [9.784, 9.838, 15.839], [3.484, 0.537, 20.268], [7.052, 0.42, 22.36], [3.667, 5.628, 20.225], [7.05, 1.86, 23.888], [9.823, 3.03, 19.707], [0.054, 9.553, 23.826], [1.802, 6.784, 22.071], [0.245, 5.705, 20.258], [4.135, 3.696, 16.934], [1.801, 1.534, 22.067], [7.598, 8.083, 16.395], [8.798, 3.007, 23.464], [1.675, 10.012, 19.66], [5.804, 7.027, 14.14], [5.917, 9.67, 14.36], [8.133, 8.726, 19.868], [0.886, 4.813, 15.397], [1.798, 3.006, 23.46], [7.057, 9.554, 23.836], [5.152, 5.247, 17.841], [2.124, 9.922, 15.334], [3.554, 7.114, 23.882], [9.264, 3.535, 15.094], [0.623, 1.707, 15.472], [5.354, 4.557, 19.737], [5.318, 1.23, 19.652], [0.28, 3.285, 16.649], [0.05, 1.859, 23.884], [3.552, 5.671, 22.358], [8.803, 6.784, 22.072], [8.712, 1.524, 19.28], [8.917, 6.54, 16.982], [8.801, 1.537, 22.07], [1.964, 6.694, 19.54], [0.779, 8.261, 19.516], [3.556, 9.556, 23.834], [0.055, 7.112, 23.887], [0.13, 7.308, 16.379], [9.072, 4.824, 19.692], [5.309, 9.505, 21.878], [5.302, 1.533, 22.074], [8.716, 7.037, 18.893], [8.805, 8.258, 23.46], [7.051, 5.669, 22.361], [7.111, 5.379, 20.226], [0.31, 8.375, 13.832], [3.551, 0.42, 22.357], [7.042, 4.302, 23.837], [1.808, 9.505, 21.873], [7.397, 5.462, 16.269], [5.298, 3.008, 23.462], [4.793, 7.978, 17.064], [3.285, 9.13, 13.191], [5.715, 6.469, 16.255], [8.792, 4.257, 21.879], [7.056, 7.11, 23.888], [1.798, 4.255, 21.877], [7.563, 2.333, 15.741], [0.044, 4.302, 23.833], [3.547, 4.305, 23.834], [8.989, 2.117, 17.316], [0.761, 0.182, 16.225], [9.977, 7.378, 11.695], [9.695, 4.808, 17.732], [2.564, 7.094, 14.991], [3.281, 8.419, 19.359], [8.627, 9.915, 18.352], [8.238, 9.705, 16.625], [2.232, 6.006, 17.693], [1.494, 6.271, 16.138], [5.62, 2.722, 16.057], [8.146, 8.307, 13.51], [9.89, 4.381, 13.679], [1.968, 8.543, 14.258], [4.45, 2.931, 18.868], [2.265, 3.183, 17.031], [3.014, 5.809, 12.349], [4.855, 8.734, 18.621], [10.402, 0.379, 20.239], [7.165, 0.255, 20.259], [6.305, 8.205, 19.482], [4.205, 0.238, 14.09], [7.19, 0.475, 16.201], [4.407, 5.157, 15.329], [4.85, 5.298, 13.155]]}, "structure_after_r2SCAN": {"cell_angstrom": [10.5, 10.5, 29.0], "elements": "O Si O O Si O O O Si O O O Si Si O O Si O O Si Si Si O O O O O O O Si Si O O Si O Si Si O Si O O O O O O O Si O O Si O Si O Si O Si O O O Si O O O Si O O Si Si O O O O O O Hf O O Hf O Hf O Hf O O Hf O O O O O O Hf O O Hf Hf O O Hf O Hf O O O O O O Hf Hf Hf O Hf O Hf Hf O Hf O O O O Hf O O O Hf Hf O O Hf O O O Hf O O Hf O O O Hf O O O Ge O O O O O Ge O Ge O O Ge Ge O O O Ge O O O Po O O Po", "tags": "111010011110011110000000011011011100110100001000111110100110100100001011222122221211212122112121111122112111112221121122112212211222121112221221111111111111111111111111", "positions_angstrom": [[9.526, 6.094, 13.912], [0.221, 8.563, 10.787], [5.953, 6.132, 8.966], [5.727, 4.44, 7.2], [6.643, 8.476, 13.527], [9.86, 3.636, 5.8], [4.069, 10.345, 7.539], [4.689, 7.923, 9.969], [0.56, 0.85, 11.648], [6.826, 3.771, 9.495], [6.059, 8.732, 12.05], [3.89, 1.062, 5.196], [5.192, 7.603, 5.984], [7.21, 2.188, 9.576], [1.238, 5.258, 10.412], [3.169, 5.926, 9.069], [1.603, 6.328, 9.222], [2.062, 2.992, 5.549], [9.553, 6.292, 5.958], [6.739, 4.906, 8.357], [4.602, 10.347, 5.993], [10.162, 10.208, 6.426], [0.714, 2.523, 7.736], [4.682, 3.587, 5.112], [3.867, 2.398, 7.455], [7.434, 7.737, 10.157], [1.952, 1.419, 12.253], [0.279, 1.008, 5.629], [8.72, 2.039, 8.886], [8.404, 8.578, 9.219], [3.622, 2.554, 5.835], [1.28, 7.82, 9.803], [4.504, 1.373, 12.332], [6.0, 7.613, 10.893], [6.201, 0.14, 6.161], [4.479, 6.776, 8.828], [9.683, 7.561, 13.28], [0.532, 1.527, 10.169], [4.22, 1.172, 8.481], [3.382, 1.248, 9.872], [7.399, 4.626, 5.224], [4.439, 8.884, 5.286], [8.222, 4.952, 7.671], [5.248, 6.187, 5.19], [5.854, 1.412, 8.959], [1.017, 6.368, 7.666], [5.783, 4.693, 5.607], [9.318, 7.638, 8.294], [1.006, 4.202, 12.823], [2.065, 4.701, 11.729], [1.737, 0.278, 17.884], [3.258, 1.868, 11.39], [0.931, 9.773, 11.563], [8.778, 4.847, 6.124], [7.443, 1.839, 11.151], [7.301, 9.563, 6.664], [8.658, 9.953, 5.885], [3.127, 3.499, 11.321], [5.56, 10.606, 18.335], [10.303, 7.266, 7.05], [9.707, 1.208, 12.428], [10.142, 0.188, 7.98], [4.367, 7.405, 7.354], [8.368, 2.196, 12.454], [7.586, 9.566, 8.266], [0.325, 8.695, 6.396], [10.347, 1.604, 8.747], [0.586, 2.57, 6.121], [8.895, 3.748, 12.38], [6.732, 8.081, 6.261], [9.463, 9.358, 10.139], [5.855, 6.171, 11.631], [9.217, 9.714, 21.948], [5.717, 6.992, 22.148], [2.218, 8.466, 23.533], [7.33, 2.867, 19.557], [3.959, 2.07, 23.957], [0.464, 0.629, 22.427], [5.71, 4.462, 21.951], [0.464, 5.878, 22.434], [7.549, 2.026, 13.821], [5.719, 8.465, 23.538], [10.089, 10.044, 15.853], [3.883, 0.724, 20.341], [7.465, 0.628, 22.434], [4.085, 5.836, 20.298], [7.463, 2.067, 23.962], [10.242, 3.219, 19.654], [0.467, 9.761, 23.9], [2.215, 6.991, 22.146], [0.64, 5.879, 20.319], [4.398, 3.801, 17.12], [2.214, 1.742, 22.141], [7.947, 8.254, 16.425], [9.211, 3.214, 23.538], [2.067, 10.184, 19.754], [5.932, 7.097, 14.173], [6.035, 9.745, 14.339], [8.554, 8.922, 19.956], [1.171, 4.932, 15.511], [2.212, 3.214, 23.535], [7.47, 9.761, 23.911], [5.451, 5.382, 17.908], [2.336, 9.992, 15.326], [3.967, 7.322, 23.957], [9.508, 3.571, 15.1], [1.05, 1.875, 15.575], [5.759, 4.742, 19.834], [5.713, 1.399, 19.765], [0.56, 3.437, 16.752], [0.464, 2.067, 23.958], [3.965, 5.878, 22.432], [9.216, 6.992, 22.146], [9.095, 1.711, 19.349], [9.205, 6.711, 17.049], [9.214, 1.745, 22.145], [2.357, 6.88, 19.657], [1.162, 8.443, 19.652], [3.969, 9.764, 23.909], [0.468, 7.319, 23.962], [0.424, 7.456, 16.412], [9.464, 5.014, 19.768], [5.722, 9.712, 21.952], [5.715, 1.741, 22.148], [9.096, 7.225, 18.955], [9.218, 8.465, 23.535], [7.464, 5.877, 22.436], [7.501, 5.583, 20.287], [0.451, 8.409, 13.824], [3.964, 0.628, 22.431], [7.455, 4.51, 23.912], [2.221, 9.713, 21.948], [7.667, 5.64, 16.312], [5.711, 3.216, 23.537], [5.179, 8.134, 17.173], [3.376, 9.211, 13.167], [5.966, 6.578, 16.328], [9.206, 4.464, 21.954], [7.469, 7.318, 23.963], [2.212, 4.463, 21.952], [7.776, 2.434, 15.8], [0.457, 4.51, 23.908], [3.96, 4.513, 23.909], [9.255, 2.241, 17.341], [1.073, 0.333, 16.308], [10.056, 7.411, 11.707], [9.966, 4.977, 17.765], [2.802, 7.192, 15.014], [3.683, 8.606, 19.449], [8.988, 10.093, 18.396], [8.566, 9.866, 16.684], [2.566, 6.226, 17.778], [1.779, 6.385, 16.24], [5.846, 2.829, 16.162], [8.26, 8.344, 13.504], [9.958, 4.408, 13.643], [2.102, 8.592, 14.284], [4.83, 3.095, 18.998], [2.508, 3.379, 17.261], [3.072, 5.827, 12.434], [5.259, 8.918, 18.722], [10.787, 0.576, 20.288], [7.58, 0.442, 20.334], [6.723, 8.402, 19.562], [4.308, 0.273, 14.084], [7.464, 0.563, 16.176], [4.606, 5.253, 15.412], [4.906, 5.366, 13.279]]}, "run_times": ["melt and quench of 2 cells with the learned potential PET-MAD, 64 runs (168 atoms): 3,401 to 5,595 s each on 4 vCPUs (AMD EPYC, Intel Xeon).", "r²SCAN relaxation, 128 runs (168 atoms): 415 to 2,333 s each on 16 vCPUs (AMD EPYC, Intel Xeon).", "HSE06 single point, 4 runs (168 atoms): 967 to 1,011 s each on 16 vCPUs (AMD EPYC)."]}